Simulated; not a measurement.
{"formula": "Zr3Mn2", "space_group": "C2/c", "property": "magnetic moments under pressure", "method": {"name": "r²SCAN, from cells of slightly less and more volume with the shape and atoms relaxed, at 0 K", "program": "dft", "known_error": "In our tests of r²SCAN on three strongly magnetic metals, the net moment's fall with pressure was within 12% of the measured one in two of them, but three times too small in YFe₂, and in 29 crystals whose d ln m/d ln V was 1 or more, another meta-GGA found no magnetic order in half, and typically differed by a factor of two in the rest."}, "notes": ["r²SCAN can give V, Cr or Mn moments that are too large, or that the real metal lacks, and may then make it far too soft. In one test, on ten metals in which a third or more of the atoms were of those elements and had at least 1 μB, three bulk moduli were 24 to 43% below the measured ones, and the rest within 18%.", "The remaining notes are on the crystal's structure and ground state.", "r²SCAN can give a metal moments that are too large, or that the real one lacks, and can choose the wrong order.", "r²SCAN's large moments on Mn made several metals' volumes over 5% too large in our tests."], "caution": "Some of these results are doubtful; see the notes after them.", "structure": {"cell": {"a": 7.62, "b": 7.567, "c": 7.578, "beta": 114.47}, "sites": [["Zr", "4e", 0, 0.1827, 0.25], ["Zr", "8f", 0.1799, 0.4453, 0.9618], ["Mn", "8f", 0.1006, 0.179, 0.6488]], "relaxed_in": "r²SCAN", "starting_structure": "a calculated one from the Open Quantum Materials Database"}, "values": {"log_moment_slope_with_log_volume": 1.02, "hydrostatic_bulk_modulus_GPa": 81.9}, "ground_state": {"method": "r²SCAN", "program": "dft", "energy_above_hull_meV_per_atom": 103, "magnetic_order": "ferromagnetic"}, "notes_on_the_results": {"notes": ["With 2% less and more volume (steps of 0.02 in ln V), and the shape and atoms relaxed, in the same magnetic order, the pressure changes by +1.69 and −1.59 GPa, which is a bulk modulus of 81.9 GPa. Each 1% of volume changes a by 0.29%, b by 0.35% and c by 0.47%, and the angles too.", "The integral of the spin density's size, which is 1.96 μB per atom, changes by −2.07% when squeezed and by +2.01% when stretched, so d ln m/d ln V is 1.02. The net moment changes by −0.075 and +0.068 μB per formula unit.", "Its elastic constants didn't settle whether the structure is mechanically stable, and these results are for it with its symmetry kept."]}, "run_times": {"this_property": ["r²SCAN relaxation in a fixed cell, 9 runs (10 atoms, 484 k-points, spin-polarised): from 44 s (2 steps) to 2.4 min (4 steps) on 16 vCPUs (Intel Xeon), summing to 11 min."]}}